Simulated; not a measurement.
{"case": "C in place of Si at the interface of NiSi(001) on Si(001)", "method": "The results below are calculated by density functional theory, and not measured. Each follows the name of its functional. The learned potential PET-MAD relaxed 303 starting structures. From its lowest and undistorted sites, r²SCAN in our DFT code (PAW, 500 eV, Gaussian smearing of 0.1 eV) relaxed 27 to 0.02 eV/Å on a shifted 3×2 k-mesh, and gave the listed sites' values on 5×4. The slab has a dipole correction. Its two ends are held, at the distance that PET-MAD's relaxation or else the clean cell gave, unless r²SCAN's stress across it was over 0.3 GPa and so reset that. HSE06, also in our DFT code, ran on the whole cell at r²SCAN's structures. Its value is its difference from r²SCAN on 3×2, added to r²SCAN's. Taking that on 2×2 instead moves the energies and shifts that are given by up to 0.02 eV. For 4 of HSE06's sites our DFT code warned that a state with a gap or unpaired electrons might lie lower, which wasn't pursued. Band edges are the bulk crystal's in the same functional, placed in the cell by the potential at its atoms. For the lower density, only each region's lowest site, and any undistorted rival of a distorted one, were relaxed again by r²SCAN in a wider cell, with spin where they had it and values on 2×3. The meshes leave a change of under about 0.03 eV between the densities unresolved. A site has spin only where a moment is given. Nothing has spin–orbit coupling.", "check_against_measurements": "This method failed its check against measurements: r²SCAN missed 14 segregation and partition energies at silicides and germanides by 0.46 eV (root mean square), against 0.28 eV for guessing zero, though nearly all of those rest on one study each and about half weren't at equilibrium. Its shifts at the lowest site missed 22 measured changes in the effective barrier, mostly at unknown densities of dopant, by 0.26 eV, against 0.29 eV for guessing no change, and had the right sign for only 11 of the 15 that were 0.1 eV or more. No measurement tested the segregation energy from the semiconductor's interior, which site is lowest, the barriers themselves, or any value in HSE06 or at the lower density.", "numerical_checks": "In 24 cases at contacts, r²SCAN single points in VASP came within 0.08 eV of our DFT code's for one segregation energy each and any shift, and a finer k-mesh moved those by up to 0.04 eV. A longer search found no lower site for that energy but for a form of Se in Si that only a dense sheet can take. A slab thinner by a fifth moved four dopants' energies at one contact by up to 0.07 eV from the semiconductor's interior and 0.13 eV from the metal's.", "limits": "This is one ordered interface at 0 K, with one dopant atom in each cell. It has no steps, dislocations, vacancies, clusters or second phases, which can dominate a real sample, and nothing tests whether so much of the dopant would dissolve.", "interface": "Calculated figures here are r²SCAN's, unless another method is named. NiSi (MnP type, space group Pnma, with a = 5.11, b = 3.35 and c = 5.57 Å before straining) is laid with its (001) face on Si(001), and its [2 1 0] direction along the semiconductor's [0 1 0]. The semiconductor has r²SCAN's own lattice, and the contact is strained to fit it, by +1.3% along that direction and +2.7% across it, with a shear strain of 0.5%. That leaves it under a mean tension of 3.5 GPa, which a relaxed film lacks. That stress lowers a dopant's energy inside the contact by about 0.11 eV for each 5 Å³ that it adds, and does the opposite for one that shrinks the crystal. This orientation was picked because it fits a small cell, and needn't be the one in which a real film grows. The Si ends in a plane of 5 Si (a whole one has 6), with 1 bond between those atoms. The next plane has 1 Ni, and the one over it 6 Si. At the interface, 1 Si and 1 Ni lie off the contact's own sites, and are counted with it. The bonds from the semiconductor to the contact, up to 1.2 times the sum of the covalent radii, are 8 Si–Ni of 2.30 to 2.79 Å and 7 Si–Si of 2.32 to 2.61 Å. The slab has 30 Å of the semiconductor under 17 Å of the contact. The contact's far face is held on the strained crystal's sites, and is bare. Hydrogen closes every bond of the semiconductor's far face. The learned potential PET-MAD searched over where each crystal ends and how the two lie, with single atoms of Ni and Si added or removed, and r²SCAN relaxed 10 of its lowest structures. The lowest of those was taken. Short anneals with that potential then found no lower arrangement of the same atoms, and in r²SCAN another is only 0.07 eV higher. The search may have missed a lower structure, and kept only abrupt ones, so any mixing or further reaction of the two crystals is left out. The structure wasn't compared with a measured one.", "definitions": "The segregation energy is that of the cell with C on the lowest site found at the interface, less that with it on the lowest found in one side's interior, both in place of Si. It is negative where the dopant prefers the interface, which reaches from about 3.4 Å under the boundary to 3.7 Å over it. The boundary is the height at which Si, below, meets NiSi. The energies in sites count from that lowest site at the interface. Every cell is neutral and has one dopant, so in an interior too the dopants form a sheet. Its carriers can pass to the other side, 1 to 2 nm away, so that reference isn't a bulk crystal's at a set Fermi level. The shift is the doped cell's barrier for electrons less the clean cell's, from the electrostatic potential at the deep atoms of each side, so that it includes any band bending in the first 1 to 2 nm. The barrier for holes changes by as much the other way. A barrier lies between the Fermi level and a band edge of bulk Si, and is negative where the Fermi level is in that band. C was also tried in place of Ni or as an interstitial, with DFT only where the potential put that near the lowest. Sites that replace different atoms are compared at the chemical potentials that the crystals Si and NiSi set.", "warnings": ["In r²SCAN the fit leaves NiSi under a mean tension of 3.5 GPa, which can move a misfitting dopant's energy there by tenths of an eV from a relaxed film's.", "Some of these results are doubtful; see the notes after them."], "dopant_density_in_1e14_per_cm2": 1.12, "segregation_energy_eV": {"from the interior of Si": {"r2SCAN": -0.95, "HSE06": -1.02}, "from the interior of NiSi": {"r2SCAN": -3.1, "HSE06": -3.53}}, "electron_barrier_shift_eV": {"r2SCAN": -0.03, "HSE06": -0.05}, "lowest_site_at_the_interface": {"relaxed_in": "r2SCAN", "place": "the second atomic layer of Si", "sort": "in place of Si", "height_over_the_boundary_A": -1.7, "neighbours": "4 Si at 1.90 to 1.96 Å", "replaces_atom": 143, "largest_move_of_another_atom_A": 1.2}, "partition_energy_eV": {"inside NiSi less inside Si": {"r2SCAN": 2.15, "HSE06": 2.51}}, "barriers_eV": {"r2SCAN": {"clean": {"for electrons": 0.67, "for holes": 0.11}, "doped": {"for electrons": 0.64, "for holes": 0.14}}, "HSE06": {"clean": {"for electrons": 0.9, "for holes": 0.25}, "doped": {"for electrons": 0.85, "for holes": 0.3}}}, "at_a_lower_density_in_r2SCAN": {"dopant_density_in_1e14_per_cm2": 0.56, "segregation_energy_eV": {"from the interior of Si": null, "from the interior of NiSi": null}, "electron_barrier_shift_eV": null, "neighbours_at_the_interface": "4 Si at 1.89 to 1.95 Å"}, "over_all_sorts_of_site_in_r2SCAN": {"lowest_sort": {"at the interface": "in place of Si", "inside Si": "in place of Si", "inside NiSi": "in place of Ni"}, "segregation_energy_eV": {"from the interior of Si": -0.95, "from the interior of NiSi": -1.76}, "electron_barrier_shift_eV": -0.03}, "sites": [{"relaxed_in": "r2SCAN", "place": "the interior of Si", "sort": "in place of Si", "height_over_the_boundary_A": -13.6, "neighbours": "4 Si at 2.01 to 2.02 Å", "replaces_atom": 65, "counts_as_the_interface": false, "energy_eV": {"r2SCAN": 0.95, "HSE06": 1.02}}, {"relaxed_in": "r2SCAN", "place": "the seventh atomic layer of Si", "sort": "in place of Si", "height_over_the_boundary_A": -8.2, "neighbours": "4 Si at 2.00 to 2.01 Å", "replaces_atom": 105, "counts_as_the_interface": false, "energy_eV": {"r2SCAN": 0.86}}, {"relaxed_in": "r2SCAN", "place": "the third atomic layer of Si", "sort": "in place of Si", "height_over_the_boundary_A": -2.9, "neighbours": "4 Si at 1.96 to 2.01 Å", "replaces_atom": 130, "counts_as_the_interface": true, "energy_eV": {"r2SCAN": 0.47, "HSE06": 0.51}, "electron_barrier_shift_eV": {"r2SCAN": 0.0, "HSE06": -0.01}}, {"relaxed_in": "r2SCAN", "place": "the second atomic layer of Si", "sort": "in place of Si", "height_over_the_boundary_A": -1.7, "neighbours": "4 Si at 1.90 to 1.96 Å", "replaces_atom": 143, "largest_move_of_another_atom_A": 1.2, "counts_as_the_interface": true, "energy_eV": {"r2SCAN": 0.0, "HSE06": 0.0}, "electron_barrier_shift_eV": {"r2SCAN": -0.03, "HSE06": -0.05}}, {"relaxed_in": "r2SCAN", "place": "the second atomic layer of Si", "sort": "in place of Si", "height_over_the_boundary_A": -1.5, "neighbours": "4 Si at 1.96 to 1.99 Å", "replaces_atom": 131, "counts_as_the_interface": true, "energy_eV": {"r2SCAN": 0.21}, "electron_barrier_shift_eV": {"r2SCAN": -0.07}}, {"relaxed_in": "r2SCAN", "place": "the first atomic layer of Si", "sort": "in place of Si", "height_over_the_boundary_A": -0.4, "neighbours": "4 Si at 1.93 to 2.05 Å", "replaces_atom": 150, "counts_as_the_interface": true, "energy_eV": {"r2SCAN": 0.18}, "electron_barrier_shift_eV": {"r2SCAN": -0.08}}, {"relaxed_in": "r2SCAN", "place": "the interior of NiSi", "sort": "in place of Ni", "height_over_the_boundary_A": 7.6, "neighbours": "4 Si at 1.88 to 2.08 Å and 1 Ni at 2.00 Å", "replaces_atom": 209, "moved_off_that_site_A": 1.0, "counts_as_the_interface": false, "energy_eV": {"r2SCAN": 1.79}}, {"relaxed_in": "r2SCAN", "place": "the interior of NiSi", "sort": "in place of Ni", "height_over_the_boundary_A": 7.9, "neighbours": "4 Si at 1.88 to 2.10 Å and 1 Ni at 2.01 Å", "replaces_atom": 240, "moved_off_that_site_A": 0.9, "counts_as_the_interface": false, "energy_eV": {"r2SCAN": 1.76}}, {"relaxed_in": "r2SCAN", "place": "the interior of NiSi", "sort": "in place of Si", "height_over_the_boundary_A": 8.6, "neighbours": "5 Ni at 1.92 to 2.21 Å", "replaces_atom": 211, "counts_as_the_interface": false, "energy_eV": {"r2SCAN": 3.1, "HSE06": 3.53}}, {"relaxed_in": "r2SCAN", "place": "the interior of NiSi", "sort": "in place of Si", "height_over_the_boundary_A": 8.7, "neighbours": "4 Ni at 1.92 to 2.25 Å", "replaces_atom": 227, "counts_as_the_interface": false, "energy_eV": {"r2SCAN": 3.12}}], "change_in_an_electrons_potential_energy": {"about": "In r²SCAN, with the dopant on that lowest site: the median over the other atoms in slices of 4 Å, against the deep atoms of Si.", "height_over_the_boundary_A": [-29, -26, -22, -18, -14, -10, -5, -2, 2, 6, 10, 14, 16], "eV": [0.0, 0.0, 0.0, 0.0, 0.0, 0.0, 0.0, -0.09, -0.02, 0.02, 0.03, 0.03, 0.04]}, "why_null": ["For the lower density's energy from Si, the lower density's energy from NiSi and the lower density's shift: the wider cell rearranged away from the dopant."], "structures": {"about": "Cartesian positions in Å, both relaxed in r²SCAN. The doped one has the lowest site at the interface, and began from PET-MAD's relaxed structure. Atoms count from 1.", "cell": [[3.8496, 7.6993, 0.0], [-7.6993, 7.6993, 0.0], [0.0, 0.0, 60.9708]], "boundary_z": 37.75, "held_atoms": [1, 2, 9, 10, 17, 18, 25, 26, 33, 34, 41, 42, 49, 50, 51, 52, 53, 54, 55, 56, 57, 58, 59, 60, 204, 205, 206, 207, 220, 221, 222, 223, 236, 237, 238, 239, 252, 253, 254, 255, 268, 269, 270, 271], "clean": ["Si 3.535 7.681 7.873", "Si 0.033 1.907 9.158", "Si -5.745 5.756 10.518", "Si -5.783 7.681 11.877", "Si -0.008 11.530 13.237", "Si -3.854 5.755 14.597", "Si 1.920 9.605 15.958", "Si -1.929 3.830 17.319", "Si -0.315 3.832 7.873", "Si 0.033 5.756 9.159", "Si -5.746 9.605 10.518", "Si 1.917 3.831 11.877", "Si -3.858 7.680 13.237", "Si -3.854 9.605 14.598", "Si -1.929 5.755 15.958", "Si -1.929 7.679 17.318", "Si -0.315 7.681 7.873", "Si 0.033 9.606 9.159", "Si 1.954 5.756 10.518", "Si 1.917 7.681 11.877", "Si -3.858 11.530 13.237", "Si -3.854 13.454 14.597", "Si -1.929 9.605 15.958", "Si -1.929 11.529 17.319", "Si -0.315 11.531 7.873", "Si -3.817 5.756 9.159", "Si -1.896 1.906 10.518", "Si -1.933 3.831 11.877", "Si 3.842 7.680 13.237", "Si -0.005 1.906 14.597", "Si -1.930 13.454 15.958", "Si -5.779 7.679 17.318", "Si -4.165 7.681 7.873", "Si -3.817 9.606 9.159", "Si -1.896 5.756 10.518", "Si -1.933 7.681 11.877", "Si -0.008 3.831 13.237", "Si -0.005 5.755 14.597", "Si -5.779 9.605 15.958", "Si -5.779 11.529 17.319", "Si -4.164 11.531 7.873", "Si -3.816 13.456 9.159", "Si -1.896 9.605 10.518", "Si -1.933 11.530 11.877", "Si -0.008 7.680 13.237", "Si -0.005 9.605 14.598", "Si 1.920 5.755 15.958", "Si 1.920 7.679 17.318", "H 2.062 7.680 7.670", "H -7.448 7.681 6.500", "H 0.252 3.832 6.500", "H -1.788 3.831 7.670", "H -1.788 7.683 7.670", "H 0.252 7.680 6.501", "H -1.788 11.531 7.670", "H -3.599 3.832 6.500", "H -5.638 7.681 7.670", "H -3.597 7.682 6.500", "H -5.637 11.531 7.671", "H -3.597 11.531 6.501", "Si -3.854 15.378 18.679", "Si -0.004 1.904 20.039", "Si -1.928 13.454 21.402", "Si -5.778 7.680 22.763", "Si -0.003 11.527 24.118", "Si -3.856 5.751 25.477", "Si 1.924 9.603 26.849", "Si -1.931 3.830 28.212", "Si -3.853 15.369 29.562", "Si -0.005 3.830 18.680", "Si -0.004 5.755 20.040", "Si -5.779 9.603 21.399", "Si -5.778 11.527 22.759", "Si -3.853 7.681 24.125", "Si -3.852 9.607 25.487", "Si -1.932 5.746 26.836", "Si -1.925 7.673 28.185", "Si -0.009 3.836 29.577", "Si -0.004 7.679 18.678", "Si -0.004 9.603 20.039", "Si 1.921 5.755 21.402", "Si 1.921 7.679 22.764", "Si -3.852 11.526 24.119", "Si -3.852 13.449 25.479", "Si -1.923 9.611 26.846", "Si -1.925 11.536 28.213", "Si -0.003 7.657 29.543", "Si -0.004 11.529 18.680", "Si -3.854 5.755 20.040", "Si 1.921 9.602 21.400", "Si -1.928 3.829 22.758", "Si -3.853 15.379 24.125", "Si -0.003 1.907 25.485", "Si -1.929 13.452 26.841", "Si -5.780 7.679 28.197", "Si -0.003 11.531 29.582", "Si -3.854 7.679 18.678", "Si -3.854 9.603 20.039", "Si -1.929 5.756 21.401", "Si -1.928 7.680 22.763", "Si -0.004 3.827 24.118", "Si -0.004 5.748 25.481", "Si -5.779 9.610 26.848", "Si -5.777 11.531 28.218", "Si -3.848 7.685 29.541", "Si -3.854 11.529 18.680", "Si -3.853 13.454 20.041", "Si -1.929 9.602 21.399", "Si -1.928 11.526 22.758", "Si -0.003 7.679 24.126", "Si 0.000 9.606 25.484", "Si 1.923 5.744 26.839", "Si 1.926 7.666 28.195", "Si -3.847 11.535 29.580", "Si -0.022 1.896 30.914", "Si -5.741 5.768 32.292", "Si -5.772 7.706 33.649", "Si 0.009 11.466 35.071", "Si -4.063 5.712 36.398", "Si -1.727 1.905 37.974", "Si -0.002 5.762 30.946", "Si -5.784 9.593 32.247", "Si -5.773 11.502 33.606", "Si -3.907 7.696 35.088", "Si -3.691 9.689 36.354", "Si -2.002 5.783 37.556", "Si -0.018 9.568 30.900", "Si 1.926 5.772 32.310", "Si 1.911 7.706 33.685", "Si -3.771 11.503 34.866", "Si -3.848 13.397 36.214", "Si -2.267 7.785 38.707", "Si -3.834 5.784 30.920", "Si 1.890 9.587 32.263", "Si -1.997 3.822 33.589", "Si 0.010 0.012 35.015", "Si 0.012 1.956 36.363", "Si -2.168 13.195 37.837", "Si -3.844 9.594 30.916", "Si -1.930 5.791 32.313", "Si -1.928 7.685 33.750", "Si -0.072 3.782 34.877", "Si -0.032 5.691 36.228", "Si -5.747 10.341 37.471", "Si -3.840 13.460 30.950", "Si -1.921 9.555 32.285", "Si -1.840 11.497 33.589", "Si 0.027 7.764 35.120", "Si 0.037 9.645 36.636", "Si 1.928 5.040 37.331", "Ni -5.861 9.662 39.691", "Ni 0.779 4.334 40.373", "Si -3.802 9.717 38.960", "Si -4.628 11.447 40.749", "Ni -2.969 8.458 42.410", "Ni -4.143 10.689 43.003", "Si -5.232 9.022 41.822", "Si 1.263 3.597 43.589", "Ni -0.466 6.515 39.768", "Ni -1.244 9.086 40.318", "Si 1.891 6.129 39.381", "Si 0.825 8.195 40.809", "Ni 2.346 5.218 42.394", "Ni 1.210 7.523 43.044", "Si 0.089 5.824 41.917", "Si -1.030 8.241 43.635", "Ni -2.566 11.567 39.612", "Ni -3.786 13.638 40.447", "Si -0.415 10.983 39.132", "Si -5.179 5.426 40.746", "Ni 0.052 9.830 42.382", "Ni -1.050 12.223 43.012", "Si -2.165 10.650 41.739", "Si -3.324 12.884 43.521", "Ni 2.879 8.185 39.696", "Ni -2.376 2.676 40.278", "Si -6.408 7.429 39.241", "Si -0.033 2.162 40.918", "Ni -6.016 6.835 42.350", "Ni 0.485 1.402 43.096", "Si 3.219 7.462 41.904", "Si -1.842 2.031 43.618", "Ni -3.042 5.229 39.689", "Ni -4.279 7.652 40.189", "Si -1.078 4.114 39.054", "Si -2.252 6.872 41.066", "Ni -0.762 3.649 42.432", "Ni -1.870 5.993 43.142", "Si -2.930 4.332 41.829", "Si -4.090 6.748 43.606", "Ni -1.899 9.864 37.856", "Ni -5.660 9.812 45.120", "Ni 0.883 4.401 45.786", "Si -3.396 9.184 44.576", "Si -4.540 11.441 46.317", "Ni -2.997 8.345 47.832", "Ni -5.662 9.812 50.557", "Ni 0.883 4.413 51.214", "Ni -4.153 10.652 48.504", "Si -3.394 9.131 50.017", "Si -5.266 9.025 47.302", "Si 1.271 3.621 49.037", "Si -4.553 11.446 51.802", "Ni -3.007 8.348 53.259", "Ni -4.162 10.658 53.937", "Si -5.272 9.029 52.725", "Si 1.272 3.640 54.471", "Ni -0.269 6.713 45.117", "Ni -1.424 9.052 45.796", "Si 1.985 6.023 44.569", "Si 0.834 8.346 46.332", "Ni 2.389 5.254 47.828", "Ni -0.272 6.728 50.559", "Ni -1.425 9.032 51.223", "Ni 1.233 7.555 48.509", "Si 1.997 6.041 50.020", "Si 0.123 5.926 47.297", "Si -1.034 8.247 49.049", "Si 0.834 8.366 51.802", "Ni 2.382 5.269 53.259", "Ni 1.227 7.579 53.937", "Si 0.117 5.949 52.725", "Si -1.038 8.259 54.471", "Ni -2.580 11.380 45.085", "Ni -3.731 13.657 45.746", "Si -0.329 10.685 44.543", "Si -1.472 12.988 46.323", "Ni 0.073 9.875 47.836", "Ni -2.580 11.353 50.559", "Ni -3.732 13.654 51.218", "Ni -1.078 12.191 48.509", "Si -0.315 10.665 50.019", "Si -2.190 10.575 47.287", "Si -3.342 12.871 49.044", "Si -1.473 12.986 51.803", "Ni 0.073 9.888 53.259", "Ni -1.082 12.198 53.937", "Si -2.192 10.569 52.725", "Si -3.347 12.879 54.471", "Ni 2.803 8.238 45.111", "Ni -2.222 2.855 45.793", "Si -6.454 7.588 44.573", "Si 0.059 2.181 46.320", "Ni -6.080 6.805 47.826", "Ni 2.806 8.269 50.560", "Ni -2.194 2.874 51.222", "Ni 0.459 1.401 48.505", "Si -6.474 7.587 50.016", "Si 3.204 7.461 47.295", "Si -1.810 2.081 49.048", "Si 0.065 2.207 51.802", "Ni -6.087 6.809 53.259", "Ni 0.458 1.419 53.937", "Si 3.197 7.489 52.725", "Si -1.807 2.100 54.471", "Ni -3.364 5.193 45.120", "Ni -4.494 7.520 45.782", "Si -1.099 4.472 44.618", "Si -2.240 6.822 46.326", "Ni -0.705 3.707 47.825", "Ni -3.352 5.193 50.558", "Ni -4.503 7.495 51.216", "Ni -1.845 6.022 48.505", "Si -1.086 4.501 50.016", "Si -2.967 4.398 47.293", "Si -4.109 6.712 49.042", "Si -2.245 6.828 51.801", "Ni -0.697 3.729 53.259", "Ni -1.852 6.039 53.937", "Si -2.962 4.410 52.725", "Si -4.117 6.719 54.471"], "doped": ["Si 3.535 7.681 8.060", "Si 0.033 1.907 9.346", "Si -5.741 5.756 10.706", "Si -5.759 7.681 12.065", "Si 0.020 11.531 13.425", "Si -3.812 5.756 14.785", "Si 1.967 9.606 16.146", "Si -1.868 3.831 17.507", "Si -0.315 3.832 8.060", "Si 0.033 5.756 9.346", "Si -5.741 9.606 10.705", "Si 1.940 3.832 12.065", "Si -3.830 7.681 13.425", "Si -3.812 9.606 14.785", "Si -1.882 5.756 16.146", "Si -1.868 7.681 17.506", "Si -0.315 7.681 8.061", "Si 0.033 9.606 9.346", "Si 1.958 5.756 10.705", "Si 1.940 7.681 12.065", "Si -3.830 11.531 13.425", "Si -3.812 13.455 14.785", "Si -1.882 9.606 16.146", "Si -1.868 11.531 17.507", "Si -0.315 11.531 8.061", "Si -3.817 5.756 9.346", "Si -1.891 1.907 10.705", "Si -1.910 3.832 12.065", "Si 3.869 7.681 13.425", "Si 0.038 1.907 14.785", "Si -1.882 13.455 16.146", "Si -5.717 7.681 17.506", "Si -4.165 7.681 8.061", "Si -3.817 9.606 9.346", "Si -1.891 5.756 10.705", "Si -1.910 7.681 12.065", "Si 0.020 3.832 13.425", "Si 0.038 5.756 14.785", "Si -5.732 9.606 16.146", "Si -5.717 11.530 17.507", "Si -4.164 11.531 8.061", "Si -3.816 13.456 9.347", "Si -1.891 9.606 10.705", "Si -1.910 11.531 12.065", "Si 0.020 7.681 13.425", "Si 0.038 9.606 14.785", "Si 1.967 5.756 16.146", "Si 1.982 7.681 17.506", "H 2.062 7.680 7.857", "H -7.448 7.681 6.687", "H 0.252 3.832 6.687", "H -1.788 3.831 7.857", "H -1.788 7.683 7.858", "H 0.252 7.680 6.688", "H -1.788 11.531 7.858", "H -3.599 3.832 6.688", "H -5.638 7.681 7.858", "H -3.597 7.682 6.688", "H -5.637 11.531 7.858", "H -3.597 11.531 6.688", "Si -3.787 15.381 18.867", "Si 0.077 1.906 20.229", "Si -1.843 13.457 21.588", "Si -5.678 7.680 22.952", "Si 0.104 11.532 24.307", "Si -3.731 5.754 25.672", "Si 2.045 9.606 27.035", "Si -1.792 3.826 28.406", "Si -3.702 15.381 29.746", "Si 0.062 3.831 18.868", "Si 0.077 5.757 20.227", "Si -5.692 9.605 21.590", "Si -5.678 11.532 22.948", "Si -3.748 7.681 24.312", "Si -3.735 9.610 25.667", "Si -1.803 5.750 27.037", "Si -1.785 7.687 28.379", "Si 0.136 3.826 29.775", "Si 0.062 7.682 18.866", "Si 0.078 9.605 20.228", "Si 2.007 5.757 21.588", "Si 2.022 7.680 22.951", "Si -3.746 11.533 24.306", "Si -3.732 13.453 25.673", "Si -1.801 9.610 27.021", "Si -1.787 11.529 28.388", "Si 0.142 7.675 29.740", "Si 0.062 11.531 18.868", "Si -3.773 5.758 20.227", "Si 2.007 9.605 21.589", "Si -1.828 3.834 22.946", "Si -3.749 15.380 24.313", "Si 0.112 1.911 25.668", "Si -1.801 13.458 27.033", "Si -5.639 7.696 28.378", "Si 0.130 11.528 29.763", "Si -3.788 7.682 18.866", "Si -3.772 9.605 20.229", "Si -1.843 5.759 21.587", "Si -1.827 7.681 22.952", "Si 0.100 3.833 24.307", "Si 0.118 5.751 25.677", "Si -5.657 9.617 27.025", "Si -5.638 11.525 28.411", "Si -3.708 7.708 29.729", "Si -3.787 11.530 18.868", "Si -3.772 13.456 20.227", "Si -1.842 9.605 21.589", "Si -1.826 11.531 22.947", "Si 0.103 7.678 24.314", "Si 0.120 9.608 25.667", "Si 2.050 5.746 27.038", "Si 2.065 7.674 28.388", "Si -3.695 11.520 29.763", "Si 0.157 1.889 31.130", "Si -5.600 5.767 32.468", "Si -5.581 7.679 33.861", "Si 0.206 11.423 35.288", "Si -3.439 5.644 36.757", "Si -1.744 1.775 38.005", "Si 0.134 5.766 31.121", "Si -5.598 9.590 32.475", "Si -5.600 11.547 33.779", "Si -3.716 7.611 35.317", "Si -3.674 9.700 36.454", "Si -1.139 5.685 37.386", "Si 0.158 9.584 31.113", "Si 2.094 5.774 32.439", "Si 2.090 7.677 33.839", "Si -3.589 11.553 35.026", "Si -3.708 13.471 36.350", "Si -2.438 7.433 38.631", "Si -3.714 5.792 31.074", "Si 2.074 9.606 32.486", "Si -1.816 3.871 33.794", "Si 0.174 0.109 35.178", "Si 0.053 2.131 36.476", "Si -2.421 13.377 38.323", "Si -3.662 9.600 31.138", "Si -1.821 5.789 32.455", "Si -1.764 7.627 33.938", "Si 0.127 4.058 35.080", "C 0.300 5.688 36.151", "Si -5.700 10.494 37.557", "Si -3.678 13.455 31.101", "Si -1.725 9.549 32.519", "Si -1.640 11.521 33.792", "Si 0.222 7.424 35.262", "Si 0.090 9.436 36.665", "Si 1.879 5.218 37.171", "Ni -5.757 9.816 39.760", "Ni 0.897 4.387 40.440", "Si -3.701 9.667 39.063", "Si -4.534 11.477 40.825", "Ni -3.040 8.352 42.413", "Ni -4.176 10.670 43.052", "Si -5.295 9.036 41.882", "Si 1.222 3.610 43.570", "Ni -0.563 6.506 39.679", "Ni -1.558 8.982 40.320", "Si 1.740 6.240 39.248", "Si 0.653 8.245 40.770", "Ni 2.342 5.250 42.420", "Ni 1.146 7.541 43.038", "Si 0.045 5.872 41.873", "Si -1.085 8.215 43.599", "Ni -2.434 11.511 39.669", "Ni -3.890 13.645 40.361", "Si -0.360 10.661 39.048", "Si -5.316 5.437 40.915", "Ni 0.003 9.823 42.328", "Ni -1.095 12.200 43.037", "Si -2.215 10.573 41.826", "Si -3.378 12.882 43.590", "Ni 2.725 8.210 39.754", "Ni -2.268 2.756 40.189", "Si -6.606 7.749 39.356", "Si -0.012 2.176 40.889", "Ni -6.132 6.856 42.398", "Ni 0.408 1.406 43.098", "Si 3.141 7.466 41.895", "Si -1.890 2.045 43.600", "Ni -4.064 5.374 39.003", "Ni -4.381 7.692 40.246", "Si -0.933 4.226 39.181", "Si -2.451 6.674 40.955", "Ni -0.796 3.660 42.396", "Ni -1.937 5.973 43.066", "Si -3.007 4.306 41.743", "Si -4.168 6.728 43.634", "Ni -1.884 9.532 37.872", "Ni -5.703 9.817 45.113", "Ni 0.828 4.402 45.765", "Si -3.433 9.144 44.574", "Si -4.584 11.440 46.313", "Ni -3.027 8.339 47.830", "Ni -5.680 9.809 50.559", "Ni 0.870 4.407 51.215", "Ni -4.178 10.649 48.499", "Si -3.410 9.129 50.017", "Si -5.299 9.027 47.303", "Si 1.247 3.619 49.040", "Si -4.565 11.442 51.803", "Ni -3.007 8.349 53.259", "Ni -4.162 10.658 53.937", "Si -5.272 9.029 52.725", "Si 1.272 3.640 54.471", "Ni -0.315 6.709 45.107", "Ni -1.458 9.037 45.776", "Si 1.943 6.039 44.575", "Si 0.790 8.336 46.334", "Ni 2.355 5.252 47.827", "Ni -0.289 6.725 50.558", "Ni -1.436 9.031 51.224", "Ni 1.200 7.550 48.510", "Si 1.977 6.038 50.020", "Si 0.086 5.920 47.295", "Si -1.065 8.238 49.051", "Si 0.822 8.360 51.803", "Ni 2.382 5.269 53.259", "Ni 1.227 7.579 53.937", "Si 0.117 5.949 52.725", "Si -1.038 8.259 54.471", "Ni -2.611 11.358 45.094", "Ni -3.775 13.653 45.785", "Si -0.356 10.664 44.537", "Si -1.505 12.979 46.327", "Ni 0.041 9.866 47.834", "Ni -2.598 11.350 50.556", "Ni -3.748 13.651 51.217", "Ni -1.102 12.183 48.506", "Si -0.333 10.664 50.018", "Si -2.215 10.561 47.289", "Si -3.367 12.866 49.044", "Si -1.486 12.983 51.803", "Ni 0.073 9.888 53.259", "Ni -1.082 12.198 53.937", "Si -2.192 10.569 52.725", "Si -3.347 12.879 54.471", "Ni 2.747 8.246 45.115", "Ni -2.255 2.849 45.786", "Si -6.521 7.603 44.609", "Si 0.022 2.184 46.320", "Ni -6.109 6.802 47.832", "Ni 2.789 8.265 50.558", "Ni -2.209 2.869 51.219", "Ni 0.434 1.402 48.506", "Si -6.490 7.586 50.020", "Si 3.166 7.470 47.304", "Si -1.835 2.075 49.045", "Si 0.051 2.202 51.802", "Ni -6.087 6.809 53.259", "Ni 0.458 1.419 53.937", "Si 3.197 7.489 52.725", "Si -1.807 2.100 54.471", "Ni -3.395 5.180 45.106", "Ni -4.540 7.510 45.797", "Si -1.154 4.474 44.575", "Si -2.278 6.812 46.325", "Ni -0.731 3.706 47.826", "Ni -3.368 5.190 50.559", "Ni -4.514 7.494 51.217", "Ni -1.877 6.013 48.501", "Si -1.105 4.500 50.017", "Si -2.995 4.388 47.289", "Si -4.135 6.706 49.045", "Si -2.255 6.823 51.804", "Ni -0.697 3.729 53.259", "Ni -1.852 6.039 53.937", "Si -2.962 4.410 52.725", "Si -4.117 6.719 54.471"]}, "notes_on_the_results": {"warnings": ["Inside NiSi, r²SCAN puts C 1.35 eV lower in place of Ni, so the main value from there isn't counted from its lowest site."]}, "run_times": ["r²SCAN relaxation in our DFT code, 31 runs (271 to 272 atoms): 420 to 1,428 s each on 16 vCPUs (AMD EPYC).", "search of the dopant's sites with the learned potential PET-MAD (271 atoms): 2,482 s on 16 vCPUs (AMD EPYC).", "r²SCAN single point in our DFT code, 12 runs (2 to 271 atoms): 3 to 327 s each on 16 vCPUs (AMD EPYC).", "r²SCAN single point in our DFT code, 19 runs (271 to 542 atoms): 345 to 779 s each on 32 vCPUs (AMD EPYC).", "HSE06 single point in our DFT code, 5 runs (271 atoms): 484 to 1,128 s each on 60 vCPUs (AMD EPYC, Intel Xeon).", "HSE06 single point in our DFT code, 5 runs (271 atoms): 429 to 540 s each on 32 vCPUs (AMD EPYC).", "run in our DFT code that needed a larger machine, 3 runs (271 atoms): 18 to 26 s each on 60 vCPUs (AMD EPYC).", "r²SCAN relaxation in our DFT code, 5 runs (542 atoms): 693 to 1,556 s each on 60 vCPUs (AMD EPYC, Intel Xeon).", "r²SCAN band edges of a bulk crystal in our DFT code, 2 runs (2 atoms): 5 s each on 16 vCPUs (AMD EPYC).", "HSE06 band edges of a bulk crystal in our DFT code (2 atoms): 7 s on 16 vCPUs (AMD EPYC)."]}